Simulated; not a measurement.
{"fragment": "HCOO", "formula": "CHO2", "covered_by": "I*, 6 in the cell, or 5.3 a nm²", "face": "Mo(110)", "about": "Part of a network of reactions for the thermal atomic layer deposition of Mo on itself. The slab was cut from the crystal at rev-vdW-DF2's lattice (a = 3.149 Å), and is 6.7 Å thick, with its lowest 50% of atoms held. In rev-vdW-DF2's tests of this slab with Cl, CO and an adatom, a finer k-mesh than the energies' moved an energy of adsorption by up to 0.03 eV (1.5%), a wider cell (where the site was the same) by 0.02 eV (0.8%), and more held layers by 0.02 eV (0.9%), where the percentages are of those energies' mean size. ", "method": "Plane-wave PAW DFT in our DFT code. rev-vdW-DF2 made the structures and vibrations, from starts that learned potentials proposed, and r²SCAN+rVV10, optB88-vdW and RPBE are single points on those structures. optB88-vdW is close kin to rev-vdW-DF2, so their agreement shows little. RPBE has no dispersion, so it binds large fragments too weakly, to the slab and to each other. A star marks what is adsorbed. Energies are electronic, with no zero-point energy unless they say so. PET-MAD ran with D3 dispersion. The slab is Mo64, with its lowest 32 atoms held, in a cell of 1.12 nm² by 22.5 Å, with a dipole correction. Its k-mesh is 2×2 shifted for structures and 3×3 for energies, which are extrapolated from a Gaussian smearing of 0.2 eV. Each energy had a search for lower electronic states. rev-vdW-DF2's also tested for a magnet, and the other methods have spin only where it found one. In a bond or a structure the slab's atoms are marked (s) and the layer's (l), and z is from the slab's highest atom under the layer alone. Atoms count as bonded within 1.22 times the sum of their covalent radii plus 0.1 Å, and hollows of different stacking aren't told apart. Wavenumbers are with the slab held still, so by the reduced mass the stretch of a bond to one of its atoms is too low, by up to about half where that atom is much the lighter. The layer is held still too, so the stretch of a heavy atom's bond to one of its light atoms can be several times too low. The layer's copies are spectators, and whatever the equation names is added to them. Every structure has that same count, which stay whole on the slab but are arranged anew, and its energy is taken against the layer alone, as its own search arranged it, which needn't be the lowest way. What is added can squeeze the spectators into the rest of a small cell, which can cost more than on a wide face at this coverage. Only a metal atom that is added, bare or in a complex, may bond to spectators, and not if one of its ligands is their like. Any other bond to one counts as another species, and so as another step. Whether such a layer would form, or last at a process's temperature, isn't tested here.", "the_layer_alone_in_rev-vdW-DF2": {"copies_by_their_bonds": {"I to 3 Mo": 6}}, "known_errors": ["Against 9 binding energies of H, O and small molecules on Ru, Rh and Ir, derived from measurements, the mean absolute error was 0.33 eV (29% of the mean size) in rev-vdW-DF2, 0.49 (43%) in r²SCAN+rVV10, 0.33 (29%) in optB88-vdW and 0.29 (25%) in RPBE. In rev-vdW-DF2, all of them were too strong. RPBE's error is mostly that of NH₃ and two alkanes, which it binds too weakly or not at all. In rev-vdW-DF2, 7 differences between them of over 0.2 eV (0.61 on average) were 25% off, and 100% had the right sign. So rev-vdW-DF2 missed our pass mark (0.2 eV and 25%, with differences under 50% off and 85% right in sign). Trends between faces are barely tested. No measured case had a halogen, a precursor or a large ligand, or was on Mo or a compound.", "That check is of clean faces. Among spectators only two values were checked, water's binding among O on Ru and CO's barrier to burning among O on Rh (with 0.44 of a layer, against the measured 0.5), and the mean absolute error was 0.18 eV (20% of the mean size) in rev-vdW-DF2, 0.33 (37%) in r²SCAN+rVV10, 0.18 (21%) in optB88-vdW and 0.27 (30%) in RPBE. These are too few for a pass.", "A lower arrangement may exist. A fragment that is no step's reactant has seldom had such a start.", "Of 161 random states and tops on covered faces, a search twice as long from another seed found one lower by over 0.1 eV for 29 (18%), by 1.12 eV at most, and only a higher one for 25. It found one for 1 of the 2 that had none.", "In 14 random cases with no spin in the narrower cells, VASP's r²SCAN+rVV10 gave the saddles' heights over their two ends within 0.008 eV of this program's on average (1.0% of their mean size), and 0.04 eV at worst."], "search": "The learned potential PET-MAD relaxed 72 starts, and then 32 changes to the lowest. Some were set aside, as two spectators came within bonding distance (1 start). Another learned potential relaxed the lowest again. DFT relaxed 5 of the proposed structures.", "reaction": "2 H2O(g) + CH4(g) → HCOO* + 3.5 H2(g)", "its_energy_eV": {"covered": {"rev-vdW-DF2": 0.62, "r²SCAN+rVV10": 0.75, "optB88-vdW": 0.48, "RPBE": 1.8, "range": "1.32 eV, 145% of their mean size (0.27 eV without RPBE)", "signs": "agree"}, "clean": {"rev-vdW-DF2": -0.16, "r²SCAN+rVV10": -0.11, "optB88-vdW": -0.26, "RPBE": 0.98}}, "rise_from_the_clean_face_eV": {"rev-vdW-DF2": 0.77, "r²SCAN+rVV10": 0.85, "optB88-vdW": 0.74, "RPBE": 0.81, "range": "0.11 eV, 14% of their mean size (0.11 eV without RPBE)", "signs": "agree"}, "in_rev-vdW-DF2": {"bonded": "O to 1 Mo (×2)", "bonded_on_the_clean_face": "O to 2 Mo (×2); C to 2 Mo", "bonds_to_the_slab_Å": {"O1–Mo(s)": [2.11], "O4–Mo(s)": [2.14]}, "own_bonds_Å": {"O1–C2": 1.27, "C2–H3": 1.1, "C2–O4": 1.27}, "bader_charge_e": -0.73, "bader_charges_e": {"O1": -1.17, "C2": 1.55, "H3": 0.07, "O4": -1.18}, "work_function_eV": {"the_layer_alone": 4.17, "with_it": 4.01}, "wavenumbers_cm-1": "112 145 162 298 319 346 728 932 1297 1318 1480 2970", "to_the_nearest_spectators_Å": ["O4–I(l) 3.37", "C2–I(l) 3.53", "O1–I(l) 3.85"], "structure_Å": "O1 0.00 0.00 2.11; C2 -1.12 -0.16 2.68; H3 -1.13 -0.24 3.78; O4 -2.23 -0.24 2.07; Mo(s) 0.25 0.01 0.02; Mo(s) -2.55 0.01 -0.03; I(l) -5.19 -1.83 2.32; I(l) -1.95 3.24 2.24; I(l) 2.12 -3.21 2.27"}, "run_times": ["a search for a fragment's layers with the learned potential PET-MAD (74 atoms): 528 s on 16 vCPUs (AMD EPYC).", "anneals by molecular dynamics, and relaxations with a learned potential, and not DFT (70 atoms): 91 s on one shared H100.", "relaxations with a learned potential, and not DFT, 2 runs (70 to 74 atoms): 1 to 2 s each on one shared H100.", "rev-vdW-DF2 relaxation of a slab in our DFT code, 9 runs (70 to 74 atoms): 46 to 228 s each on 16 vCPUs (AMD EPYC, Intel Xeon).", "rev-vdW-DF2 single point on a slab in our DFT code, with a search for lower electronic states, 4 runs (70 to 74 atoms): 26 to 1,021 s each on 16 vCPUs (AMD EPYC, Intel Xeon).", "a search for a fragment's poses with the learned potential PET-MAD (68 atoms): 319 s on 16 vCPUs (AMD EPYC).", "a search for a fragment's poses among spectators with the learned potential PET-MAD (74 atoms): 479 s on 16 vCPUs (Intel Xeon).", "r²SCAN+rVV10 single point on a slab in our DFT code, with a search for lower electronic states, 2 runs (70 to 74 atoms): 122 to 207 s each on 16 vCPUs (AMD EPYC).", "optB88-vdW single point on a slab in our DFT code, with a search for lower electronic states, 2 runs (70 to 74 atoms): 42 to 135 s each on 16 vCPUs (AMD EPYC).", "RPBE single point on a slab in our DFT code, with a search for lower electronic states, 2 runs (70 to 74 atoms): 35 to 75 s each on 16 vCPUs (AMD EPYC, Intel Xeon).", "rev-vdW-DF2 force constants of an adsorbate by finite differences in our DFT code (74 atoms): 509 s on 16 vCPUs (AMD EPYC)."]}